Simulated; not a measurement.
{"formula": "ScRhZn4", "space_group": "F-43m", "property": "spin–orbit splittings at the band edges", "method": {"name": "r²SCAN with spin–orbit coupling", "program": "dft", "known_error": "In our tests on 11 semiconductors with no atom heavier than tellurium, r²SCAN's split-off energies were typically 5% under the measured ones (in Carrier and Wei, arXiv:cond-mat/0403409), while its gaps are usually too narrow, and its spin splittings have had only one test against measurement (Sakano et al., arXiv:1205.3005)."}, "notes": ["The bands, and so the gap, were made self-consistent with spin–orbit coupling, with no atom moved.", "Coordinates of k are in the reciprocal axes of the conventional cell.", "The remaining notes are on the crystal's structure and ground state.", "In an intermetallic compound, boride, carbide or silicide of a transition metal, the gap in r²SCAN can be too wide as well as too narrow."], "structure": {"cell": {"a": 7.007}, "sites": [["Sc", "4a", 0, 0, 0], ["Rh", "4c", 0.25, 0.25, 0.25], ["Zn", "16e", 0.6243, 0.6243, 0.6243]], "relaxed_in": "r²SCAN", "starting_structure": "a calculated one from the Alexandria database"}, "values": {"r²SCAN_gap_without_the_coupling_eV": 0.48, "r²SCAN_gap_with_the_coupling_eV": 0.47, "valence_top_at": "W", "conduction_bottom_at": "near k = (1, 0.02, 0)", "valence_spin_splitting_meV": 12, "conduction_spin_splitting_meV": 4, "conduction_spin_splitting_coefficient_α_eV_Å": 0.1}, "ground_state": {"method": "r²SCAN", "program": "dft", "energy_above_hull_meV_per_atom": 0, "magnetic_order": "none"}, "notes_on_the_results": {"notes": ["Without the coupling, neither edge is a threefold level that lies clear of the other bands, so no split-off energy is given.", "Spins at the valence edge: the band's two branches lie 12 meV apart. The edge is a valley away from the k-points at which time reversal makes them meet, so it has no linear coefficient.", "Spins at the conduction edge: the band's two branches lie 3.5 meV apart. The edge lies 0.019 Å⁻¹ from X, where time reversal makes them meet, and under 1 meV lower than the band there. Near X they part by 2αk, with a linear coefficient α of 0.10 eV Å across [1 0 0] and next to nothing along it. The spins turn the opposite way to k as k goes round the point, in Dresselhaus's pattern. Their component along any one axis makes up at most 50% of their squared length, with each direction of k weighted by its splitting squared. The points that are equivalent to it, or nearly, have other axes, and over them all the share is 33%. Rashba's pattern makes up 0% of the spins' squared length, with the same weights."]}, "run_times": {"this_property": ["r²SCAN+SOC single point with band energies (6 atoms, 6×6×6 k-mesh, with a search for the band edges over many further k-points): 8 s on 16 vCPUs (AMD EPYC)."]}}